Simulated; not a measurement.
{"formula": "SrCdAsI", "space_group": "R-3m", "property": "refractive index and optical absorption", "method": {"name": "r²SCAN+rVV10 by independent particles, moved to HSE06's gap, without excitons, local fields, phonons or spin–orbit coupling", "program": "dft", "known_error": "In our tests on 54 crystals with direct gaps over 1.2 eV, it missed the refractive index measured below the gap by 3% on average, while Abbe numbers were about a quarter too high, and absorption near the edge was often only half the measured."}, "notes": ["Local fields would lower the index and the absorption most for light polarised perpendicular to its layers. In our tests on four layered semiconductors, that index less the one within the layers was 0.2 to 0.6 too high, so a large birefringence may be half the real one, and a small one many times too small or of the wrong sign. If p, d or f levels of I form a band edge, spin–orbit coupling mixes them, which can brighten a weak or forbidden transition, though not one that parity forbids, and can shrink the spread between polarisations.", "The onsets share the error of HSE06's gap. In our tests on 150 semiconductors to which it gave 1 to 4 eV, HSE06 missed the measured gap by 0.3 eV on average, and was up to about 1 eV too narrow in ionic ones.", "The remaining notes are on the crystal's structure and ground state.", "With spin–orbit coupling a gap in r²SCAN+rVV10 is usually too narrow, so it needn't be nearer the real one than the gap without."], "caution": "Some of these results are doubtful; see the notes after them.", "structure": {"cell": {"a": 4.51, "c": 43.893}, "sites": [["Sr", "6c", 0, 0, 0.0838], ["Cd", "6c", 0, 0, 0.3111], ["As", "6c", 0, 0, 0.3751], ["I", "6c", 0, 0, 0.2056]], "relaxed_in": "r²SCAN+rVV10", "starting_structure": "a calculated one from the Alexandria database"}, "values": {"refractive_index_at_long_wavelengths": 2.61, "electronic_permittivity": 6.82, "refractive_index_at_589_nm": 3.03, "refractive_index_at_589_nm_by_polarisation": {"across c": 3.16, "along c": 2.81}, "birefringence_at_long_wavelengths": 0.153, "birefringence_at_589_nm": 0.351, "abbe_number": null, "onset_of_direct_absorption_at_1_per_μm_eV": 1.89, "onset_above_band_gap_eV": 0.47, "onset_of_direct_absorption_at_10_per_μm_eV": 2.07, "direct_absorption_at_589_nm_per_μm": 10, "efficiency_of_an_ideal_solar_cell_0.5_μm_thick_by_direct_absorption_percent": 18.2}, "ground_state": {"method": "r²SCAN+rVV10", "program": "dft", "energy_above_hull_meV_per_atom": 18, "magnetic_order": "none"}, "notes_on_the_results": {"notes": ["Every transition is moved up by 0.34 eV, which makes the least direct gap 1.43 eV, as in HSE06. That is also its band gap, to within 0.02 eV.", "The transition across r²SCAN+rVV10's least direct gap, at Γ, is forbidden or nearly so: its Kane energy 2|p|²/m is under 0.01 eV. The first transition at that point whose mean Kane energy is 1 eV or more lies 0.43 eV higher.", "Direct absorption that is under 1 per μm, but can still matter in a thick piece, begins at the least direct gap of 1.43 eV.", "Some polarisation reaches 1 per μm at 1.88 eV, and at 2.14 eV all of them do, a spread of 0.26 eV. By axis, it is first reached at 1.88 eV across c and 2.14 eV along c.", "Up to 8 eV, the mean ε₂, smoothed by 0.1 eV, has peaks of 15 at 4.0 eV and 9.4 at 5.4 eV.", "Light of 589 nm lies above the direct gap, so the index there is the real part of a complex one, which we haven't tested and which can change fast with the wavelength. The mean index doesn't rise from 656 nm to 486, where it is 3.13 and 2.89, so it has no Abbe number.", "Sunlight (AM1.5G) offers 32.1 mA/cm² above the band gap of 1.42 eV, of which a film 500 nm thick on a mirror, with no reflection at its front, absorbs 17.8. With only the radiative loss of a perfect absorber with that gap, a film's efficiency would be 18.2%.", "Spin–orbit coupling, which is left out, narrows the least direct gap by 0.12 eV, and may move the onsets by as much.", "The remaining notes are on the crystal's structure and ground state.", "At its size, the gap in r²SCAN+rVV10 is typically 20 to 40% too narrow, by our tests, and can be under half the real one."]}, "run_times": {"this_property": ["HSE06 single point with band energies (8 atoms, 100 k-points, bands at 1 k-point): 46 s on 16 vCPUs (Intel Xeon).", "r²SCAN+rVV10 single point with independent-particle optics (8 atoms, 100 k-points, 117 bands, k·p interpolation between the k-points): 82 s on 4 vCPUs (Intel Xeon).", "r²SCAN+rVV10 single point with independent-particle optics (8 atoms, 100 k-points, 1 k-point for the optics, 24 empty bands): 25 s on 4 vCPUs (Intel Xeon).", "Together these used 19 vCPU-minutes."]}}